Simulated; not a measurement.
{"formula": "Y5RuZn4", "space_group": "P4/mmm", "property": "orbital make-up of the electronic states", "method": {"name": "r²SCAN, with Löwdin's projections of the states", "program": "our DFT code", "known_error": "In our tests on 61 crystals, our DFT code and VASP agreed within 0.05 eV on a centre and 1 point on a share nine times in ten, but another choice of orbitals often changes a share by 10 to 60% of itself, and typically moves a centre by 0.1 eV, or by 0.3 for an early metal's d and 0.7 for a metal's p."}, "notes": ["Our DFT code projects the states on free atoms' orbitals, made orthogonal by Löwdin's method, and our own script averages over energy, so counts and shares are approximate.", "A shell's centre is the mean energy of the middle 80% of its filled states, over all its element's atoms, and its marks are the means around their 10% and 90% points. Its count includes its share of the bonds, so a formally empty shell has one too.", "In our tests against measurement (in arXiv:1505.05245 and arXiv:2007.11150), r²SCAN put the d states of Zn and Cd 1.6 to 3.2 eV too high.", "Energies are from the Fermi level, and states are counted down to −12 eV, or −17 for Y 4d and Zn 3d. A shell may have gaps between its marks, so its centre is a mean and needn't be a level. Weight in a distant band can pull a mark far out, and the centre too.", "Densities of states are of both spins, and are converged to about 5%, except beside narrow peaks and in dips. Those at the Fermi level are averaged over about 0.1 eV, so beside a steep edge they take in its tail.", "The rest of the states lies in shells that aren't named, such as most elements' outer s, or in no orbital, as between the atoms. Most metals' empty p shells aren't projected on, so their neighbours' counts and shares take in part of that weight.", "The d shell of Y is wide enough to take in part of the neighbours' states, so its weight in the filled states and at the Fermi level can be too high."], "structure": {"cell": {"a": 3.518, "c": 17.795}, "sites": [["Y", "1a", 0, 0, 0], ["Y", "2g", 0, 0, 0.2033], ["Y", "2g", 0, 0, 0.409], ["Ru", "1d", 0.5, 0.5, 0.5], ["Zn", "2h", 0.5, 0.5, 0.1012], ["Zn", "2h", 0.5, 0.5, 0.3035]], "relaxed_in": "r²SCAN", "starting_structure": "a calculated one from the Alexandria database"}, "values": {"filled_shells": {"Y 4d": {"electrons_per_atom": 2.4, "centre_eV": -1.76, "lower_mark_eV": -4.5, "upper_mark_eV": -0.3}, "Ru 4d": {"electrons_per_atom": 7.5, "centre_eV": -1.7, "lower_mark_eV": -2.6, "upper_mark_eV": -0.9}, "Zn 3d": {"electrons_per_atom": 9.9, "centre_eV": -7.2, "lower_mark_eV": -7.3, "upper_mark_eV": -7.1}}, "states_at_the_fermi_level_per_eV_per_atom": 0.78, "mean_states_per_eV_per_atom_in_ranges_from_the_fermi_level": {"−1.5 to 0 eV": 0.8, "−0.3 to 0 eV": 0.77, "0 to 0.3 eV": 0.74, "0 to 1.5 eV": 0.57}, "shares_at_the_fermi_level_percent": {"Y 4d": 66, "Ru 4d": 5, "Zn 3d": 1, "the rest": 28}, "states_at_the_fermi_level_per_eV_per_atom_of_its_element": {"Y 4d": 1.02, "Ru 4d": 0.39, "Zn 3d": 0.019}}, "ground_state": {"method": "r²SCAN", "program": "our DFT code", "energy_above_hull_meV_per_atom": 14, "magnetic_order": "none"}, "notes_on_the_results": {"notes": ["Within 1.5 eV of the Fermi level the density of states, per eV and atom and averaged over about 0.1 eV, is highest (1.36) at the lower end of that range. Within 1.5 eV of the Fermi level it is lowest (0.36) at +0.70 eV."]}, "run_times": {"this_property": ["Our DFT code, r²SCAN single point with density of states (10 atoms, 300 k-points, 1,444-point k-mesh for the density of states): 21 s on 16 vCPUs (AMD EPYC)."]}}